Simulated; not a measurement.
{"formula": "SrSeO4", "space_group": "Cmcm", "property": "phonon spectrum", "method": {"name": "harmonic phonons by finite displacements in r²SCAN", "program": "The DFT code for the forces and phonopy 4.13 for the interpolation, with our own scripts for the force constants and sums", "known_error": "In our tests of r²SCAN on insulators without moments, the highest optical frequency at Γ, without any longitudinal shift, was typically 1.3% from the measured one (91 crystals) and the entropy at 298 K 1.2% (62), with nine in ten within about 6 and 4%, but one soft polar mode was 30% too low."}, "notes": ["The force constants are from frozen waves at 6 distinct wavevectors, on a superlattice that is at least 10 Å across.", "The LO–TO splitting is from Born charges and ε∞ found by perturbation theory with r²SCAN.", "The optical frequencies at Γ are without the shift of the longitudinal modes.", "The sums over the modes are given whether or not the crystal survives to each temperature, and leave out anharmonicity and thermal expansion.", "An instability between the calculated wavevectors could be missed, as could a weak one to a uniform strain.", "The Debye temperature is that of a Debye spectrum with the same mean frequency, and can lie far from the usual one, which rests on the sound waves.", "The dispersion's lines are in the reciprocal axes of the conventional cell, and run from Γ up to the wave that doubles the primitive cell. A point with * is interpolated, which is least sure for the lowest branches, and can make a real mode imaginary. At ζ = 0 the longitudinal modes have their shift for that direction.", "Wavevectors q are in the reciprocal axes of the conventional cell.", "The remaining notes are on the crystal's structure and ground state.", "The gap in r²SCAN is typically 20 to 30% too narrow, by our tests."], "values": {"has_imaginary_modes": false, "highest_frequency_cm-1": 944, "optical_frequencies_at_gamma_cm-1": [35, 77, 96, 100, 117, 126, 128, 131, 138, 173, 175, 190, 197, 200, 211, 291, 296, 369, 381, 389, 395, 396, 418, 451, 460, 852, 852, 858, 860, 866, 885, 890, 895], "highest_longitudinal_frequency_at_gamma_cm-1": 944, "frequencies_at_zone_boundary_cm-1": {"q = (0, 0, 1/2)": [24, 24, 49, 49, 108, 108, 108, 108, 129, 129, 150, 150, 177, 177, 193, 193, 194, 194, 294, 294, 389, 389, 392, 392, 411, 411, 457, 457, 853, 853, 863, 863, 882, 882, 917, 917], "q = (1, 0, 0)": [40, 66, 69, 75, 78, 85, 87, 100, 129, 129, 131, 134, 169, 169, 180, 190, 197, 210, 291, 320, 376, 394, 394, 408, 409, 413, 463, 473, 856, 856, 862, 870, 877, 882, 893, 914], "q = (1/2, 1/2, 0)": [57, 62, 85, 95, 96, 102, 110, 111, 121, 125, 140, 155, 161, 178, 190, 197, 205, 206, 291, 308, 377, 378, 387, 399, 401, 408, 470, 483, 852, 853, 864, 871, 873, 878, 885, 935], "q = (1, 0, 1/2)": [76, 76, 81, 81, 82, 82, 102, 102, 132, 132, 137, 137, 169, 169, 184, 184, 189, 189, 305, 305, 391, 391, 402, 402, 405, 405, 469, 469, 856, 856, 876, 876, 880, 880, 900, 900], "q = (1/2, 1/2, 1/2)": [80, 80, 98, 98, 105, 105, 116, 116, 126, 126, 141, 141, 172, 172, 190, 190, 198, 198, 301, 301, 382, 382, 390, 390, 402, 402, 476, 476, 852, 852, 868, 868, 872, 872, 917, 917]}, "dispersion_cm-1": {"(ζ, 0, 0)": {"ζ = 0": [0, 0, 0, 35, 77, 96, 100, 126, 128, 131, 138, 146, 173, 175, 190, 200, 211, 218, 291, 296, 369, 381, 395, 396, 418, 429, 451, 460, 852, 852, 858, 860, 885, 890, 895, 919], "ζ = 1/2*": [29, 54, 84, 88, 95, 100, 101, 106, 111, 133, 135, 143, 163, 164, 193, 197, 197, 210, 290, 310, 373, 383, 392, 406, 412, 418, 452, 469, 854, 855, 860, 867, 883, 884, 892, 916], "ζ = 1": [40, 66, 69, 75, 78, 85, 87, 100, 129, 129, 131, 134, 169, 169, 180, 190, 197, 210, 291, 320, 376, 394, 394, 408, 409, 413, 463, 473, 856, 856, 862, 870, 877, 882, 893, 914]}, "(0, ζ, 0)": {"ζ = 0": [0, 0, 0, 35, 77, 96, 100, 117, 126, 128, 131, 138, 173, 190, 197, 200, 211, 229, 291, 296, 369, 381, 389, 395, 397, 418, 460, 499, 852, 854, 858, 860, 866, 885, 890, 944], "ζ = 1/2*": [54, 56, 64, 71, 97, 100, 113, 116, 121, 127, 134, 147, 161, 183, 189, 197, 204, 206, 290, 310, 376, 382, 388, 390, 401, 409, 474, 492, 854, 857, 864, 868, 875, 880, 883, 933], "ζ = 1": [40, 66, 69, 75, 78, 85, 87, 100, 129, 129, 131, 134, 169, 169, 180, 190, 197, 210, 291, 320, 376, 394, 394, 408, 409, 413, 463, 473, 856, 856, 862, 870, 877, 882, 893, 914]}, "(0, 0, ζ)": {"ζ = 0": [0, 0, 0, 35, 77, 96, 100, 117, 126, 128, 131, 159, 173, 175, 190, 197, 200, 233, 291, 296, 381, 389, 395, 396, 403, 418, 451, 460, 852, 852, 860, 866, 885, 890, 895, 928], "ζ = 1/4*": [12, 26, 32, 53, 79, 103, 110, 115, 128, 128, 136, 156, 175, 176, 191, 193, 196, 220, 292, 296, 384, 390, 394, 394, 405, 416, 453, 459, 852, 852, 861, 865, 884, 884, 905, 925], "ζ = 1/2": [24, 24, 49, 49, 108, 108, 108, 108, 129, 129, 150, 150, 177, 177, 193, 193, 194, 194, 294, 294, 389, 389, 392, 392, 411, 411, 457, 457, 853, 853, 863, 863, 882, 882, 917, 917]}}, "density_of_states": {"bin_width_cm-1": 50, "percent_of_modes": [2, 13, 18, 15, 3, 3, 3, 11, 6, 6, 0, 0, 0, 0, 0, 0, 0, 19, 4]}, "mean_frequency_cm-1": 369, "mean_frequency_by_element_cm-1": {"Sr": 133, "Se": 339, "O": 435}, "debye_temperature_of_the_mean_frequency_K": 707, "widest_gap_cm-1": 353, "branch_groups": [{"branches": 18, "range_cm-1": [0, 233], "kinetic_energy_percent": {"O": 48, "Sr": 33, "Se": 19}}, {"branches": 2, "range_cm-1": [290, 320], "kinetic_energy_percent": {"O": 100}}, {"branches": 6, "range_cm-1": [369, 429], "kinetic_energy_percent": {"O": 85, "Se": 14}}, {"branches": 2, "range_cm-1": [450, 499], "kinetic_energy_percent": {"O": 79, "Se": 20}}, {"branches": 8, "range_cm-1": [852, 944], "kinetic_energy_percent": {"O": 84, "Se": 16}}], "zero_point_energy_meV_per_atom": 68.6, "vibrational_free_energy_meV_per_atom": {"50 K": 68, "100 K": 66, "200 K": 53, "298 K": 32, "600 K": -66, "1000 K": -250}, "vibrational_entropy_J_per_K_mol_atoms": {"50 K": 2.4, "100 K": 7.6, "200 K": 16.5, "298 K": 23.4, "600 K": 38.0, "1000 K": 50.0}, "isochoric_heat_capacity_J_per_K_mol_atoms": {"50 K": 4.9, "100 K": 10.1, "200 K": 15.6, "298 K": 18.7, "600 K": 22.7, "1000 K": 24.0}, "isochoric_specific_heat_at_298_K_J_per_g_K": 0.486, "mean_on_site_force_constant_N_per_m": {"Sr": 107, "Se": 975, "O": 262}, "rms_displacement_along_one_axis_at_298_K_Å": {"Sr": 0.096, "Se": 0.09, "O": 0.128}, "rms_displacement_along_one_axis_at_0_K_Å": {"Sr": 0.042, "Se": 0.038, "O": 0.067}, "rms_displacement_by_axis_at_298_K_Å": {"Sr": {"a": 0.108, "b": 0.085, "c": 0.093}, "Se": {"a": 0.098, "b": 0.08, "c": 0.093}, "O": {"a": 0.138, "b": 0.108, "c": 0.135}}}, "structure": {"cell": {"a": 7.491, "b": 6.701, "c": 7.564}, "sites": [["Sr", "4c", 0, 0.1477, 0.25], ["Se", "4c", 0, 0.6509, 0.25], ["O", "8f", 0, 0.1992, 0.5779], ["O", "8g", 0.1758, 0.5035, 0.25]], "relaxed_in": "r²SCAN", "starting_structure": "a calculated one from the Alexandria database"}, "ground_state": {"method": "r²SCAN", "program": "dft", "energy_above_hull_meV_per_atom": 15, "magnetic_order": "none"}, "notes_on_the_results": {"notes": ["The zone's boundary is listed only where a wave doubles the cell. The softest mode there has 39% of its kinetic energy on Sr, 34% on Se and 27% on O, and moves the atoms mostly along a.", "The remaining notes are on the crystal's structure and ground state.", "The crystal lies 15 meV per atom above another structure of this formula, a measured one (COD 9014342) in space group P2_1/c."]}, "run_times": {"this_property": ["r²SCAN single point, 51 runs: from 9 s (12 atoms, 64 k-points) to 63 s (24 atoms, 32 k-points) on 4 vCPUs (Intel Xeon), summing to 28 min.", "r²SCAN DFPT permittivity and Born charges with their ground state (12 atoms, 63 k-points, further k-points of its own for the field's response): 12 s on 16 vCPUs (Intel Xeon).", "phonopy, phonon spectrum and thermal properties from given force constants (12 atoms): 4 s on 4 vCPUs (Intel Xeon).", "phonopy, phonon density of states from given force constants (12 atoms): 2 s on 4 vCPUs (Intel Xeon).", "phonopy, phonon dispersion from given force constants (12 atoms): 2 s on 4 vCPUs (Intel Xeon).", "Together these used 1.9 vCPU-hours."]}}